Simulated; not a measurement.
{"material": "α-FeSi₂ on 6H-SiC(000-1)", "family": "contacts to silicon carbide", "design": {"semiconductor": "6H-SiC", "face": "(000-1)", "contact": "alpha-FeSi2"}, "name": "α-FeSi₂ on 6H-SiC(000-1)", "semiconductor": "6H-SiC", "semiconductor_face": "(000-1)", "contact": "alpha-FeSi2", "contact_structure": "tetragonal", "contact_space_group": "P4/mmm", "spin": "none, so any magnetic order is left out", "terminating_element": null, "segregated_element": null, "method": "Periodic cells of alternating semiconductor and contact, each with two interfaces and its own orientation of the contact, which takes the strain. The learned potential PET-MAD chose each cell's endings and arrangement. Our DFT code then relaxed all but the semiconductor's middle in r²SCAN (PAW, 480 eV). A barrier joins r²SCAN's Fermi level to the bulk's HSE06 band edges through the electrostatic potential in that middle, with spin–orbit coupling in the valence edge. It is the named face's, and the interface energy is the mean of that face's and the opposite one's. The interface energy is against the bulk semiconductor and the strained contact, whose strain energy is the learned potential's, at the chemical potentials given, which are in the middle of any range that is left free, and against the pure element for any added atoms. That with no reservoir has each cell at the potentials that favour it least, of those that the two crystals allow. A relaxation has settled once its forces are under 0.12 eV/Å and the next step promises under 0.03 eV, or once they are under 0.35 eV/Å and two steps have gained under 0.03 eV.", "check_against_measurements": {"summary": "This method failed its comparison with measurements on such contacts. Against 8 published barriers of cleanly laid or reacted contacts on bare 6H-SiC, it was 0.39 eV off (root mean square), and 0.18 eV too high on average. Seven more, on oxygen-covered 3C-SiC, were 0.71 eV too low. Over all 15, the difference between two contacts was 0.51 eV off, which is worse than the 0.41 eV of predicting none, and had the right sign in only 12 of 23 pairs that differ by 0.2 eV or more. Most compounds, and interface energies, are unchecked. The calculated gaps are 0.11 to 0.14 eV under the measured ones in Hara's thesis (Kyoto University). So these values are this method's, and aren't known to be a real contact's.", "properties": {}}, "notes": ["on this polar face the barrier is rough, as the potential's slope in the semiconductor's middle is followed in a straight line to the face", "every interface is clean and at 0 K; the search lets the outer 3 to 4 Å of each crystal mix, which for a reactive metal can take up most or all of the contact, as that may be only 11 Å thick", "the search is short and can miss the lowest arrangement, and the barriers have no image lowering or band bending", "the k-mesh is shifted to leave out the zone's centre, so states at a band's very edge aren't sampled; a negative barrier means that the Fermi level lies in the band, and its size is rough", "VASP supplied the band edges' small steps from the k-mesh to the true extrema, and the spin–orbit shift", "the search could add or remove outer atoms, so the element that meets the contact needn't be the one that usually ends this face"], "electron_barrier_eV": 0.91, "hole_barrier_eV": 1.99, "hse06_band_gap_eV": 2.91, "interface_energy_J_per_m2": 1.44, "interface_energy_with_no_reservoir_J_per_m2": 1.58, "values_are": "means over the cells", "cells_without_a_result": 0, "barrier_standard_error_eV": 0.19, "barrier_standard_error_is": "from the 0.27 eV by which such a contact's cells usually scatter", "chemical_potentials_against_the_elements_eV": {"Si": -0.16, "C": -0.55, "Fe": -0.32}, "cells": [{"contact_face": "(001)", "contact_strains_percent": [0.3, -0.7], "area_angstrom2": 57.4, "formula": "C56Fe26Si103", "electron_barrier_eV": 0.76, "hole_barrier_eV": 2.15, "interface_energy_J_per_m2": 1.35, "rough_electron_barrier_at_the_opposite_face_eV": 0.47, "k_mesh": [6, 4, 1], "largest_force_eV_per_angstrom": 0.057, "relaxation_settled": true, "thickest_mixed_layer_angstrom": 0.0, "contact_atoms": 66, "contact_atoms_over_3.6_angstrom_from_the_semiconductors": 40, "structure_from_the_learned_potential": {"lattice_angstrom": [[4.615, 2.664, 0.0], [-7.692, 7.993, 0.0], [-2.336, 2.847, 35.696]], "species": ["Si", "Si", "Si", "Si", "Si", "Si", "Si", "Si", "Fe", "Fe", "Fe", "Fe", "Fe", "Fe", "Fe", "Fe", "Si", "Si", "Si", "Si", "Si", "Si", "Si", "Si", "Fe", "Fe", "Si", "Si", "Si", "Si", "Si", "Si", "Si", "C", "C", "C", "C", "C", "C", "C", "Si", "Si", "Si", "Si", "Si", "Si", "Si", "C", "C", "C", "C", "C", "C", "C", "Si", "Si", "Si", "Si", "Si", "Si", "Si", "C", "C", "C", "C", "C", "C", "C", "Si", "Si", "Si", "Si", "Si", "Si", "Si", "C", "C", "C", "C", "C", "C", "C", "Si", "Si", "Si", "Si", "Si", "Si", "Si", "C", "C", "C", "C", "C", "C", "C", "Si", "Si", "Si", "Si", "Si", "Si", "Si", "C", "C", "C", "C", "C", "C", "C", "Si", "Si", "Si", "Si", "Si", "Si", "Si", "C", "C", "C", "C", "C", "C", "C", "Si", "Si", "Si", "Si", "Si", "Si", "Si", "C", "C", "C", "C", "C", "C", "C", "Si", "Si", "Si", "Si", "Si", "Si", "Si", "Fe", "Fe", "Fe", "Fe", "Fe", "Fe", "Fe", "Fe", "Si", "Si", "Si", "Si", "Si", "Si", "Si", "Si", "Si", "Si", "Si", "Si", "Si", "Si", "Si", "Si", "Fe", "Fe", "Fe", "Fe", "Fe", "Fe", "Fe", "Fe", "Si", "Si", "Si", "Si", "Si", "Si", "Si", "Si"], "cartesian_positions_angstrom": [[1.297, 4.3, -15.789], [-1.042, 2.949, -15.778], [-0.062, 6.653, -15.76], [2.655, 1.946, -15.756], [-2.387, 5.318, -15.747], [0.335, 0.6, -15.744], [-3.705, 7.631, -15.735], [-6.012, 6.297, -15.735], [-0.549, 4.801, -14.477], [0.805, 2.453, -14.477], [-2.871, 3.472, -14.422], [3.108, 3.772, -14.42], [-4.208, 5.836, -14.358], [-3.205, 9.424, -14.355], [-5.522, 8.126, -14.314], [-1.879, 7.143, -14.316], [-2.337, 5.258, -13.025], [0.307, 0.675, -13.021], [1.219, 4.258, -13.021], [-1.004, 2.974, -13.023], [-0.08, 6.661, -12.969], [2.653, 1.93, -12.966], [-3.626, 7.567, -12.837], [-6.032, 6.401, -12.835], [-2.871, 3.467, -11.778], [3.101, 3.778, -11.778], [-3.14, 7.139, -10.477], [-6.159, 7.038, -10.477], [0.009, 7.085, -10.415], [3.06, 1.796, -10.414], [-1.533, 4.451, -10.314], [0.009, 1.778, -10.314], [1.505, 4.424, -10.259], [-1.562, 6.244, -9.827], [-6.145, 8.851, -9.824], [-4.617, 6.2, -9.812], [-3.096, 8.892, -9.812], [-0.008, 3.55, -9.723], [-3.093, 3.551, -9.684], [3.064, 3.541, -9.683], [-4.613, 6.214, -7.898], [-3.08, 8.887, -7.898], [-6.146, 8.868, -7.891], [-1.547, 6.233, -7.892], [-0.004, 3.552, -7.825], [-3.074, 3.559, -7.823], [3.082, 3.554, -7.822], [-4.61, 7.989, -7.276], [-1.541, 8.002, -7.277], [-3.075, 5.34, -7.258], [-7.682, 7.99, -7.257], [-0.01, 5.338, -7.251], [1.539, 2.653, -7.25], [-1.539, 2.665, -7.223], [-4.613, 7.992, -5.361], [-3.076, 5.338, -5.35], [-1.538, 7.997, -5.362], [-1.538, 2.665, -5.329], [-0.005, 5.334, -5.343], [0.007, -0.004, -5.35], [1.54, 2.658, -5.343], [1.542, 0.885, -4.724], [-4.617, 6.218, -4.729], [-3.077, 8.879, -4.729], [-3.079, 3.557, -4.723], [-1.539, 6.223, -4.724], [3.08, 3.549, -4.722], [0.003, 3.554, -4.722], [1.538, 0.888, -2.831], [-4.615, 6.217, -2.831], [-3.077, 8.882, -2.831], [-3.077, 3.553, -2.831], [-1.538, 6.217, -2.831], [3.077, 3.553, -2.831], [0.0, 3.553, -2.831], [0.0, 1.776, -2.204], [-6.153, 7.105, -2.204], [-4.615, 9.77, -2.204], [0.0, 7.105, -2.204], [-3.077, 7.105, -2.204], [1.538, 4.441, -2.204], [-1.538, 4.441, -2.204], [0.0, 1.776, -0.317], [-6.153, 7.105, -0.317], [-4.615, 9.77, -0.317], [0.0, 7.105, -0.317], [-3.077, 7.105, -0.317], [1.538, 4.441, -0.317], [-1.538, 4.441, -0.317], [-4.615, 7.993, 0.307], [-3.077, 5.329, 0.307], [-1.538, 7.993, 0.307], [-1.538, 2.664, 0.307], [0.0, 5.329, 0.307], [0.0, 0.0, 0.307], [1.538, 2.664, 0.307], [-4.615, 7.993, 2.2], [-3.077, 5.329, 2.2], [-1.538, 7.993, 2.2], [-1.538, 2.664, 2.2], [0.0, 5.329, 2.2], [0.0, 0.0, 2.2], [1.538, 2.664, 2.2], [0.0, 1.776, 2.831], [-6.153, 7.105, 2.831], [-4.615, 9.77, 2.831], [0.0, 7.105, 2.831], [-3.077, 7.105, 2.831], [1.538, 4.441, 2.831], [-1.538, 4.441, 2.831], [-0.001, 1.773, 4.71], [-6.155, 7.103, 4.71], [-4.606, 9.773, 4.72], [-0.007, 7.107, 4.712], [-3.074, 7.094, 4.717], [1.532, 4.446, 4.716], [-1.538, 4.431, 4.712], [1.545, 0.89, 5.33], [-4.625, 6.223, 5.344], [-3.068, 8.867, 5.364], [-3.087, 3.564, 5.348], [-1.532, 6.199, 5.349], [3.07, 3.565, 5.363], [0.002, 3.538, 5.344], [-6.13, 8.891, 7.196], [0.007, 3.525, 7.224], [-4.632, 6.232, 7.224], [-3.107, 3.586, 7.232], [-1.522, 6.17, 7.233], [3.044, 3.59, 7.254], [-3.058, 8.831, 7.256], [0.008, 0.003, 7.765], [-3.11, 5.389, 7.864], [0.039, 5.265, 7.863], [-1.573, 2.737, 7.878], [-1.489, 7.923, 7.878], [1.549, 2.638, 7.888], [-4.628, 8.01, 7.889], [0.001, 0.007, 9.553], [-1.796, 3.147, 9.736], [-1.246, 7.523, 9.737], [-3.278, 5.702, 9.737], [0.228, 4.962, 9.737], [1.605, 2.55, 9.796], [-4.677, 8.098, 9.797], [-1.531, 5.325, 11.097], [-3.84, 3.998, 11.1], [-4.26, 9.969, 11.166], [-6.499, 8.678, 11.171], [2.073, 4.337, 11.2], [-2.897, 7.612, 11.201], [-0.167, 3.042, 11.215], [-5.136, 6.322, 11.218], [-2.388, 9.476, 12.456], [-0.676, 1.182, 12.457], [-1.035, 7.134, 12.493], [-2.026, 3.526, 12.493], [-3.348, 5.821, 12.519], [0.293, 4.841, 12.518], [1.648, 2.494, 12.547], [-4.705, 8.169, 12.548], [1.644, 2.488, 14.863], [0.295, 4.823, 14.853], [-1.046, 7.142, 14.841], [-2.398, 9.484, 14.823], [-0.664, 1.154, 14.823], [-2.011, 3.489, 14.84], [-3.35, 5.81, 14.852], [-4.704, 8.153, 14.862], [2.127, 4.32, 16.234], [-3.835, 3.984, 16.23], [-5.186, 6.319, 16.22], [-6.534, 8.652, 16.235], [-0.185, 2.987, 16.23], [-1.528, 5.316, 16.238], [-2.876, 7.653, 16.23], [-4.22, 9.986, 16.233], [1.645, 2.492, 17.616], [0.305, 4.812, 17.609], [-1.047, 7.155, 17.594], [-2.398, 9.493, 17.606], [-0.663, 1.161, 17.617], [-2.006, 3.481, 17.614], [-3.361, 5.822, 17.597], [-4.707, 8.16, 17.609]]}, "structure_relaxed_in_r2scan": {"lattice_angstrom": [[4.615, 2.664, 0.0], [-7.692, 7.993, 0.0], [-2.335, 2.862, 35.74]], "species": ["Si", "Si", "Si", "Si", "Si", "Si", "Si", "Si", "Fe", "Fe", "Fe", "Fe", "Fe", "Fe", "Fe", "Fe", "Si", "Si", "Si", "Si", "Si", "Si", "Si", "Si", "Fe", "Fe", "Si", "Si", "Si", "Si", "Si", "Si", "Si", "C", "C", "C", "C", "C", "C", "C", "Si", "Si", "Si", "Si", "Si", "Si", "Si", "C", "C", "C", "C", "C", "C", "C", "Si", "Si", "Si", "Si", "Si", "Si", "Si", "C", "C", "C", "C", "C", "C", "C", "Si", "Si", "Si", "Si", "Si", "Si", "Si", "C", "C", "C", "C", "C", "C", "C", "Si", "Si", "Si", "Si", "Si", "Si", "Si", "C", "C", "C", "C", "C", "C", "C", "Si", "Si", "Si", "Si", "Si", "Si", "Si", "C", "C", "C", "C", "C", "C", "C", "Si", "Si", "Si", "Si", "Si", "Si", "Si", "C", "C", "C", "C", "C", "C", "C", "Si", "Si", "Si", "Si", "Si", "Si", "Si", "C", "C", "C", "C", "C", "C", "C", "Si", "Si", "Si", "Si", "Si", "Si", "Si", "Fe", "Fe", "Fe", "Fe", "Fe", "Fe", "Fe", "Fe", "Si", "Si", "Si", "Si", "Si", "Si", "Si", "Si", "Si", "Si", "Si", "Si", "Si", "Si", "Si", "Si", "Fe", "Fe", "Fe", "Fe", "Fe", "Fe", "Fe", "Fe", "Si", "Si", "Si", "Si", "Si", "Si", "Si", "Si"], "cartesian_positions_angstrom": [[1.292, 4.301, -15.78], [-1.028, 2.961, -15.768], [-0.058, 6.65, -15.76], [2.653, 1.955, -15.758], [-2.381, 5.313, -15.754], [0.333, 0.611, -15.754], [-3.709, 7.633, -15.741], [-6.014, 6.294, -15.743], [-0.536, 4.796, -14.446], [0.808, 2.468, -14.447], [-2.863, 3.478, -14.412], [3.118, 3.777, -14.412], [-4.215, 5.843, -14.348], [-3.201, 9.417, -14.344], [-5.544, 8.15, -14.351], [-1.869, 7.113, -14.348], [-2.33, 5.273, -13.014], [0.324, 0.677, -13.014], [1.252, 4.277, -13.019], [-1.017, 2.966, -13.01], [-0.106, 6.707, -12.947], [2.676, 1.885, -12.948], [-3.631, 7.584, -12.854], [-6.014, 6.387, -12.854], [-2.899, 3.495, -11.776], [3.114, 3.734, -11.776], [-3.136, 7.138, -10.475], [-6.154, 7.037, -10.475], [-0.01, 7.097, -10.42], [3.064, 1.773, -10.419], [-1.534, 4.465, -10.327], [0.022, 1.768, -10.328], [1.507, 4.423, -10.283], [-1.565, 6.246, -9.796], [-6.142, 8.844, -9.797], [-4.614, 6.203, -9.786], [-3.089, 8.89, -9.786], [-0.012, 3.546, -9.726], [-3.095, 3.557, -9.704], [3.071, 3.536, -9.704], [-4.611, 6.213, -7.892], [-3.078, 8.887, -7.892], [-6.145, 8.866, -7.885], [-1.548, 6.232, -7.885], [-0.003, 3.551, -7.836], [-3.077, 3.558, -7.846], [3.081, 3.55, -7.846], [-4.609, 7.988, -7.258], [-1.54, 8.001, -7.258], [-3.076, 5.335, -7.247], [-7.687, 7.991, -7.247], [-0.008, 5.336, -7.245], [1.54, 2.654, -7.246], [-1.542, 2.662, -7.231], [-4.613, 7.991, -5.358], [-3.078, 5.333, -5.352], [-1.539, 7.997, -5.358], [-1.541, 2.663, -5.341], [-0.006, 5.333, -5.347], [0.003, -0.003, -5.352], [1.539, 2.658, -5.348], [1.54, 0.884, -4.721], [-4.616, 6.217, -4.723], [-3.077, 8.881, -4.723], [-3.079, 3.554, -4.72], [-1.541, 6.221, -4.721], [3.077, 3.55, -4.72], [0.0, 3.553, -4.721], [1.538, 0.888, -2.831], [-4.615, 6.217, -2.831], [-3.077, 8.882, -2.831], [-3.077, 3.553, -2.831], [-1.538, 6.217, -2.831], [3.077, 3.553, -2.831], [0.0, 3.553, -2.831], [0.0, 1.776, -2.204], [-6.153, 7.105, -2.204], [-4.615, 9.77, -2.204], [0.0, 7.105, -2.204], [-3.077, 7.105, -2.204], [1.538, 4.441, -2.204], [-1.538, 4.441, -2.204], [0.0, 1.776, -0.317], [-6.153, 7.105, -0.317], [-4.615, 9.77, -0.317], [0.0, 7.105, -0.317], [-3.077, 7.105, -0.317], [1.538, 4.441, -0.317], [-1.538, 4.441, -0.317], [-4.615, 7.993, 0.307], [-3.077, 5.329, 0.307], [-1.538, 7.993, 0.307], [-1.538, 2.664, 0.307], [0.0, 5.329, 0.307], [0.0, 0.0, 0.307], [1.538, 2.664, 0.307], [-4.615, 7.993, 2.2], [-3.077, 5.329, 2.2], [-1.538, 7.993, 2.2], [-1.538, 2.664, 2.2], [0.0, 5.329, 2.2], [0.0, 0.0, 2.2], [1.538, 2.664, 2.2], [0.0, 1.776, 2.831], [-6.153, 7.105, 2.831], [-4.615, 9.77, 2.831], [0.0, 7.105, 2.831], [-3.077, 7.105, 2.831], [1.538, 4.441, 2.831], [-1.538, 4.441, 2.831], [0.0, 1.775, 4.714], [-6.154, 7.105, 4.714], [-4.608, 9.773, 4.728], [-0.007, 7.108, 4.714], [-3.074, 7.096, 4.721], [1.532, 4.446, 4.721], [-1.539, 4.432, 4.714], [1.544, 0.89, 5.329], [-4.625, 6.223, 5.339], [-3.065, 8.867, 5.362], [-3.089, 3.566, 5.342], [-1.532, 6.197, 5.342], [3.071, 3.568, 5.362], [0.001, 3.539, 5.338], [-6.132, 8.892, 7.205], [0.002, 3.527, 7.225], [-4.634, 6.228, 7.225], [-3.108, 3.585, 7.23], [-1.524, 6.171, 7.231], [3.038, 3.587, 7.262], [-3.065, 8.828, 7.262], [0.005, 0.001, 7.774], [-3.112, 5.389, 7.857], [0.037, 5.264, 7.857], [-1.579, 2.74, 7.878], [-1.491, 7.918, 7.878], [1.54, 2.639, 7.879], [-4.635, 8.003, 7.879], [0.011, 0.006, 9.572], [-1.806, 3.164, 9.748], [-1.236, 7.506, 9.748], [-3.273, 5.701, 9.743], [0.228, 4.965, 9.743], [1.599, 2.559, 9.798], [-4.672, 8.091, 9.798], [-1.523, 5.335, 11.1], [-3.827, 3.999, 11.101], [-4.258, 9.97, 11.175], [-6.488, 8.683, 11.18], [2.078, 4.343, 11.221], [-2.887, 7.612, 11.222], [-0.163, 3.053, 11.224], [-5.124, 6.317, 11.225], [-2.384, 9.48, 12.48], [-0.669, 1.18, 12.48], [-1.032, 7.144, 12.511], [-2.016, 3.518, 12.51], [-3.34, 5.814, 12.529], [0.294, 4.849, 12.529], [1.649, 2.498, 12.547], [-4.7, 8.163, 12.547], [1.648, 2.498, 14.876], [0.299, 4.836, 14.867], [-1.043, 7.157, 14.857], [-2.393, 9.497, 14.84], [-0.659, 1.164, 14.841], [-2.006, 3.498, 14.857], [-3.346, 5.821, 14.867], [-4.701, 8.164, 14.875], [2.131, 4.33, 16.26], [-3.832, 3.997, 16.264], [-5.18, 6.329, 16.255], [-6.528, 8.661, 16.264], [-0.18, 2.997, 16.252], [-1.524, 5.327, 16.265], [-2.872, 7.662, 16.255], [-4.216, 9.993, 16.256], [1.648, 2.5, 17.648], [0.308, 4.822, 17.642], [-1.045, 7.162, 17.632], [-2.392, 9.497, 17.64], [-0.66, 1.167, 17.647], [-2.003, 3.49, 17.644], [-3.355, 5.831, 17.637], [-4.702, 8.165, 17.642]]}}, {"contact_face": "(001)", "contact_strains_percent": [-0.7, -4.5], "area_angstrom2": 41.0, "formula": "C40Fe20Si75", "electron_barrier_eV": 1.07, "hole_barrier_eV": 1.84, "interface_energy_J_per_m2": 1.54, "rough_electron_barrier_at_the_opposite_face_eV": 0.38, "k_mesh": [6, 4, 1], "largest_force_eV_per_angstrom": 0.057, "relaxation_settled": true, "thickest_mixed_layer_angstrom": 0.0, "contact_atoms": 50, "contact_atoms_over_3.6_angstrom_from_the_semiconductors": 30, "structure_from_the_learned_potential": {"lattice_angstrom": [[4.615, 2.664, 0.0], [-6.153, 5.329, 0.0], [1.876, 1.057, 35.94]], "species": ["Si", "Si", "Si", "Si", "Si", "Si", "Fe", "Fe", "Fe", "Fe", "Fe", "Fe", "Si", "Si", "Si", "Si", "Si", "Si", "Fe", "Fe", "Si", "Si", "Si", "Si", "Si", "C", "C", "C", "C", "C", "Si", "Si", "Si", "Si", "Si", "C", "C", "C", "C", "C", "Si", "Si", "Si", "Si", "Si", "C", "C", "C", "C", "C", "Si", "Si", "Si", "Si", "Si", "C", "C", "C", "C", "C", "Si", "Si", "Si", "Si", "Si", "C", "C", "C", "C", "C", "Si", "Si", "Si", "Si", "Si", "C", "C", "C", "C", "C", "Si", "Si", "Si", "Si", "Si", "C", "C", "C", "C", "C", "Si", "Si", "Si", "Si", "Si", "C", "C", "C", "C", "C", "Si", "Si", "Si", "Si", "Si", "Fe", "Fe", "Fe", "Fe", "Fe", "Fe", "Si", "Si", "Si", "Si", "Si", "Si", "Si", "Si", "Si", "Si", "Si", "Si", "Fe", "Fe", "Fe", "Fe", "Fe", "Fe", "Si", "Si", "Si", "Si", "Si", "Si"], "cartesian_positions_angstrom": [[-0.056, 6.478, -15.925], [2.504, 2.043, -15.925], [-2.383, 5.13, -15.92], [0.173, 0.701, -15.92], [1.23, 4.264, -15.912], [-1.109, 2.913, -15.905], [-0.58, 4.704, -14.558], [0.704, 2.477, -14.558], [-4.181, 5.601, -14.54], [-1.858, 6.905, -14.542], [-2.902, 3.381, -14.501], [3.014, 3.794, -14.5], [-2.355, 5.164, -13.099], [0.216, 0.709, -13.096], [-1.064, 2.94, -13.093], [1.173, 4.232, -13.078], [-0.102, 6.502, -13.064], [2.503, 1.994, -13.062], [-2.909, 3.429, -11.803], [3.049, 3.764, -11.802], [-4.6, 4.42, -10.45], [3.063, 1.804, -10.448], [-0.007, 1.778, -10.347], [-1.541, 4.437, -10.347], [1.493, 4.417, -10.268], [-1.542, 6.231, -9.843], [-4.607, 6.211, -9.842], [-0.021, 3.544, -9.74], [-3.096, 3.552, -9.699], [3.064, 3.54, -9.697], [-1.539, 6.228, -7.901], [-4.608, 6.214, -7.901], [-0.008, 3.55, -7.839], [-3.075, 3.556, -7.835], [3.079, 3.554, -7.834], [-3.072, 5.339, -7.269], [-6.143, 5.33, -7.268], [-0.009, 5.334, -7.259], [1.537, 2.656, -7.258], [-1.54, 2.665, -7.232], [-3.074, 5.336, -5.354], [-1.538, 2.665, -5.335], [-0.004, 5.333, -5.348], [0.007, -0.001, -5.354], [1.539, 2.66, -5.348], [1.54, 0.887, -4.727], [-3.078, 3.557, -4.727], [-1.539, 6.219, -4.727], [3.079, 3.549, -4.727], [0.003, 3.554, -4.725], [1.538, 0.888, -2.831], [-3.077, 3.553, -2.831], [-1.538, 6.217, -2.831], [3.077, 3.553, -2.831], [0.0, 3.553, -2.831], [0.0, 1.776, -2.204], [-4.615, 4.441, -2.204], [-3.077, 7.105, -2.204], [1.538, 4.441, -2.204], [-1.538, 4.441, -2.204], [0.0, 1.776, -0.317], [-4.615, 4.441, -0.317], [-3.077, 7.105, -0.317], [1.538, 4.441, -0.317], [-1.538, 4.441, -0.317], [-3.077, 5.329, 0.307], [-1.538, 2.664, 0.307], [0.0, 5.329, 0.307], [0.0, 0.0, 0.307], [1.538, 2.664, 0.307], [-3.077, 5.329, 2.2], [-1.538, 2.664, 2.2], [0.0, 5.329, 2.2], [0.0, 0.0, 2.2], [1.538, 2.664, 2.2], [0.0, 1.776, 2.831], [-4.615, 4.441, 2.831], [-3.077, 7.105, 2.831], [1.538, 4.441, 2.831], [-1.538, 4.441, 2.831], [0.001, 1.781, 4.728], [-4.614, 4.436, 4.705], [-3.079, 7.106, 4.705], [1.53, 4.434, 4.714], [-1.531, 4.436, 4.728], [1.545, 0.877, 5.337], [-3.077, 3.541, 5.332], [-1.543, 6.225, 5.337], [3.068, 3.555, 5.331], [0.008, 3.555, 5.406], [3.063, 3.557, 7.204], [-3.076, 3.533, 7.205], [-4.603, 6.18, 7.214], [-1.561, 6.241, 7.213], [0.011, 3.556, 7.34], [-3.043, 5.276, 7.836], [-0.027, 0.05, 7.836], [-1.55, 2.654, 7.869], [-0.03, 5.401, 7.879], [1.589, 2.597, 7.878], [-2.856, 4.985, 9.704], [-0.187, 0.358, 9.704], [-0.278, 5.861, 9.718], [1.864, 2.15, 9.719], [-1.547, 2.657, 9.769], [-4.604, 5.331, 11.067], [-2.298, 6.668, 11.069], [-1.054, 4.427, 11.195], [0.23, 2.199, 11.195], [-3.289, 3.137, 11.214], [2.612, 3.576, 11.214], [0.778, 4.001, 12.484], [-0.509, 6.234, 12.499], [2.067, 1.77, 12.499], [-0.236, 0.44, 12.529], [-2.813, 4.904, 12.53], [-1.524, 2.672, 12.592], [-1.526, 2.657, 14.9], [-2.809, 4.88, 14.87], [2.064, 1.767, 14.855], [0.781, 3.989, 14.853], [-0.502, 6.211, 14.856], [-0.242, 0.434, 14.87], [-1.011, 4.437, 16.279], [-2.296, 6.655, 16.271], [2.573, 3.543, 16.281], [-3.325, 3.101, 16.282], [-4.603, 5.322, 16.271], [0.272, 2.214, 16.278], [-1.524, 2.661, 17.681], [-2.807, 4.881, 17.676], [2.063, 1.769, 17.679], [0.779, 3.99, 17.685], [-0.503, 6.213, 17.679], [-0.243, 0.439, 17.676]]}, "structure_relaxed_in_r2scan": {"lattice_angstrom": [[4.615, 2.664, 0.0], [-6.153, 5.329, 0.0], [1.863, 1.07, 35.958]], "species": ["Si", "Si", "Si", "Si", "Si", "Si", "Fe", "Fe", "Fe", "Fe", "Fe", "Fe", "Si", "Si", "Si", "Si", "Si", "Si", "Fe", "Fe", "Si", "Si", "Si", "Si", "Si", "C", "C", "C", "C", "C", "Si", "Si", "Si", "Si", "Si", "C", "C", "C", "C", "C", "Si", "Si", "Si", "Si", "Si", "C", "C", "C", "C", "C", "Si", "Si", "Si", "Si", "Si", "C", "C", "C", "C", "C", "Si", "Si", "Si", "Si", "Si", "C", "C", "C", "C", "C", "Si", "Si", "Si", "Si", "Si", "C", "C", "C", "C", "C", "Si", "Si", "Si", "Si", "Si", "C", "C", "C", "C", "C", "Si", "Si", "Si", "Si", "Si", "C", "C", "C", "C", "C", "Si", "Si", "Si", "Si", "Si", "Fe", "Fe", "Fe", "Fe", "Fe", "Fe", "Si", "Si", "Si", "Si", "Si", "Si", "Si", "Si", "Si", "Si", "Si", "Si", "Fe", "Fe", "Fe", "Fe", "Fe", "Fe", "Si", "Si", "Si", "Si", "Si", "Si"], "cartesian_positions_angstrom": [[-0.039, 6.48, -15.92], [2.515, 2.055, -15.919], [-2.364, 5.136, -15.916], [0.191, 0.715, -15.917], [1.238, 4.268, -15.889], [-1.087, 2.926, -15.887], [-0.565, 4.711, -14.528], [0.72, 2.484, -14.529], [-4.164, 5.606, -14.552], [-1.842, 6.914, -14.562], [-2.883, 3.391, -14.476], [3.033, 3.803, -14.474], [-2.336, 5.19, -13.066], [0.247, 0.707, -13.063], [-1.058, 2.942, -13.057], [1.2, 4.246, -13.056], [-0.111, 6.526, -13.045], [2.521, 1.973, -13.053], [-2.928, 3.455, -11.796], [3.063, 3.726, -11.794], [-4.619, 4.426, -10.464], [3.062, 1.783, -10.458], [0.004, 1.772, -10.355], [-1.54, 4.448, -10.354], [1.492, 4.416, -10.292], [-1.545, 6.233, -9.811], [-4.606, 6.204, -9.812], [-0.025, 3.539, -9.735], [-3.099, 3.555, -9.716], [3.066, 3.535, -9.716], [-1.542, 6.226, -7.894], [-4.61, 6.21, -7.894], [-0.011, 3.547, -7.845], [-3.081, 3.554, -7.858], [3.075, 3.55, -7.857], [-3.075, 5.333, -7.257], [-6.149, 5.33, -7.256], [-0.009, 5.331, -7.251], [1.536, 2.656, -7.251], [-1.548, 2.66, -7.238], [-3.076, 5.331, -5.355], [-1.542, 2.662, -5.345], [-0.005, 5.331, -5.351], [0.002, -0.001, -5.354], [1.537, 2.659, -5.35], [1.538, 0.886, -4.723], [-3.08, 3.554, -4.723], [-1.54, 6.218, -4.723], [3.076, 3.55, -4.724], [-0.001, 3.552, -4.724], [1.538, 0.888, -2.831], [-3.077, 3.553, -2.831], [-1.538, 6.217, -2.831], [3.077, 3.553, -2.831], [0.0, 3.553, -2.831], [0.0, 1.776, -2.204], [-4.615, 4.441, -2.204], [-3.077, 7.105, -2.204], [1.538, 4.441, -2.204], [-1.538, 4.441, -2.204], [0.0, 1.776, -0.317], [-4.615, 4.441, -0.317], [-3.077, 7.105, -0.317], [1.538, 4.441, -0.317], [-1.538, 4.441, -0.317], [-3.077, 5.329, 0.307], [-1.538, 2.664, 0.307], [0.0, 5.329, 0.307], [0.0, 0.0, 0.307], [1.538, 2.664, 0.307], [-3.077, 5.329, 2.2], [-1.538, 2.664, 2.2], [0.0, 5.329, 2.2], [0.0, 0.0, 2.2], [1.538, 2.664, 2.2], [0.0, 1.776, 2.831], [-4.615, 4.441, 2.831], [-3.077, 7.105, 2.831], [1.538, 4.441, 2.831], [-1.538, 4.441, 2.831], [0.0, 1.781, 4.734], [-4.614, 4.435, 4.71], [-3.08, 7.107, 4.71], [1.532, 4.436, 4.718], [-1.533, 4.437, 4.734], [1.545, 0.875, 5.333], [-3.078, 3.541, 5.329], [-1.546, 6.228, 5.333], [3.066, 3.555, 5.33], [0.01, 3.556, 5.401], [3.062, 3.558, 7.209], [-3.077, 3.535, 7.209], [-4.605, 6.184, 7.214], [-1.56, 6.24, 7.214], [0.004, 3.554, 7.342], [-3.045, 5.276, 7.834], [-0.028, 0.051, 7.834], [-1.557, 2.651, 7.868], [-0.033, 5.402, 7.883], [1.587, 2.596, 7.883], [-2.861, 4.995, 9.71], [-0.176, 0.351, 9.71], [-0.276, 5.864, 9.729], [1.865, 2.154, 9.728], [-1.55, 2.654, 9.773], [-4.596, 5.337, 11.068], [-2.288, 6.668, 11.064], [-1.055, 4.43, 11.21], [0.234, 2.194, 11.209], [-3.281, 3.149, 11.22], [2.627, 3.571, 11.221], [0.785, 4.002, 12.482], [-0.5, 6.227, 12.501], [2.068, 1.775, 12.501], [-0.229, 0.437, 12.53], [-2.809, 4.907, 12.529], [-1.523, 2.67, 12.587], [-1.522, 2.669, 14.9], [-2.807, 4.892, 14.873], [2.066, 1.783, 14.86], [0.785, 4.001, 14.854], [-0.495, 6.219, 14.861], [-0.238, 0.445, 14.873], [-1.007, 4.444, 16.302], [-2.29, 6.664, 16.288], [2.578, 3.556, 16.302], [-3.318, 3.111, 16.302], [-4.599, 5.334, 16.29], [0.273, 2.228, 16.302], [-1.522, 2.669, 17.717], [-2.804, 4.89, 17.7], [2.068, 1.778, 17.701], [0.784, 4.0, 17.717], [-0.5, 6.224, 17.701], [-0.24, 0.448, 17.699]]}}], "notes_on_the_results": {"notes": ["the search could add or remove atoms at the chemical potentials given, as if from a reservoir, and the interface energy includes what that gained; had the two crystals been their only source, with pure elements left over, the same cells would give 1.58 J/m², or less if those elements reacted in turn"]}, "run_times": ["structure search with the learned potential PET-MAD, 4 runs (103 to 185 atoms): 711 to 1,190 s each on 16 vCPUs (AMD EPYC).", "r²SCAN relaxation in our DFT code, 2 runs (135 to 185 atoms): 107 to 301 s each on 16 vCPUs (AMD EPYC, Intel Xeon).", "r²SCAN single point in our DFT code (185 atoms): 928 s on 16 vCPUs (AMD EPYC).", "r²SCAN single point in our DFT code (135 atoms): 120 s on 16 vCPUs (Intel Xeon)."]}